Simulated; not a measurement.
{"formula": "Pb4Zr2Sb2O13", "space_group": "Imm2", "property": "spin–orbit splittings at the band edges", "method": {"name": "r²SCAN with spin–orbit coupling", "program": "dft", "known_error": "In our tests on 11 semiconductors with no atom heavier than tellurium, r²SCAN's split-off energies were typically 5% under the measured ones (in Carrier and Wei, arXiv:cond-mat/0403409), while its gaps are usually too narrow, and its spin splittings have had only one test against measurement (Sakano et al., arXiv:1205.3005)."}, "notes": ["The bands, and so the gap, were made self-consistent with spin–orbit coupling, with no atom moved.", "Coordinates of k are in the reciprocal axes of the conventional cell.", "The remaining notes are on the crystal's structure and ground state.", "The gap in r²SCAN is typically 20 to 30% too narrow, by our tests.", "With spin–orbit coupling a gap in r²SCAN is usually too narrow, so it needn't be nearer the real one than the gap without."], "values": {"r²SCAN_gap_without_the_coupling_eV": 1.94, "r²SCAN_gap_with_the_coupling_eV": 1.81, "valence_top_at": "near k = (0.02, 0.02, 1)", "conduction_bottom_at": "Γ", "valence_spin_splitting_meV": 6, "valence_spin_splitting_coefficient_α_eV_Å": 0.16, "conduction_spin_splitting_meV": 0, "conduction_spin_splitting_coefficient_α_eV_Å": "under 0.05"}, "structure": {"cell": {"a": 7.544, "b": 7.581, "c": 10.687}, "sites": [["Pb", "4c", 0.2455, 0, 0], ["Pb", "4d", 0, 0.251, 0.2531], ["Zr", "4d", 0, 0.2518, 0.7529], ["Sb", "4c", 0.2505, 0, 0.5027], ["O", "2a", 0, 0, 0.1316], ["O", "2a", 0, 0, 0.4367], ["O", "2a", 0, 0, 0.8392], ["O", "2b", 0, 0.5, 0.0667], ["O", "2b", 0, 0.5, 0.6777], ["O", "8e", 0.2028, 0.313, 0.8792], ["O", "8e", 0.2053, 0.1885, 0.6265]], "relaxed_in": "r²SCAN", "starting_structure": "a calculated one from the Materials Project"}, "ground_state": {"method": "r²SCAN", "program": "dft", "energy_above_hull_meV_per_atom": 0, "magnetic_order": "none"}, "notes_on_the_results": {"notes": ["Without the coupling, neither edge is a threefold level that lies clear of the other bands, so no split-off energy is given.", "Spins at the valence edge: the band's two branches lie 5.7 meV apart. The edge lies 0.024 Å⁻¹ from the zone-boundary point k = (0, 0, 1), where time reversal makes them meet, and under 1 meV higher than the band there. Near that point they part by 2αk, with a linear coefficient α of 0.16 eV Å along [1 0 0] and next to nothing across it. The spins keep mostly to one axis, along [0 1 0]. Their component along it makes up 97% of their squared length, with each direction of k weighted by its splitting squared. Rashba's pattern makes up 68% of the spins' squared length, with the same weights.", "Spins at the conduction edge: the band's two branches lie within 1 meV of each other. Near Γ they have no splitting that is linear in k, or one with a coefficient under 0.05 eV Å. The fit gives about 0.047, which is too small to be resolved here."]}, "run_times": {"this_property": ["r²SCAN+SOC single point with band energies (21 atoms, 3×3×3 k-mesh, with a search for the band edges over many further k-points): 1.8 min on 16 vCPUs (Intel Xeon)."]}}